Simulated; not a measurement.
{"series": "Substitutional Ag at the perfect screw dislocation (glide set) in diamond-cubic elements", "what_changes": "the host", "about": "These values are gathered from the members' own records, and the series may have further members that aren't given here. A pair of members is compared in the methods that have both. The methods disagree on it if two put it in opposite orders, each by more than any stated margin, and it's otherwise too close to tell if one is within that margin. Signs are counted likewise. A percentage is null where the mean size is within the margin. Agreement between methods doesn't show that they're right.", "quantities": [{"quantity": "the binding energy at the best place found, with the Fermi level at mid-gap unless a note says otherwise, in eV (positive for attraction)", "methods_and_checks": ["Plane-wave PAW DFT, on periodic arrays of dislocations 1 to 4 nm apart. r²SCAN relaxed the structures, and the other methods are single points. This kind of calculation missed its small check against measurements. In Si, r²SCAN binds neutral O 44% and neutral B 90% more strongly than measured, and neutral Au 53% more weakly, though measurements average over sites. A weaker check of sites, mostly against images of nitride alloys, passed with 9 of 10: in eight cases in GaN, AlN and diamond (four from one experiment) r²SCAN puts the solute on the observed side of the core, as its size alone would, and in GaN it picks the dislocation that gathers more Al, but not the one that gathers more Mg. Binding energies in other hosts, and the charge levels, are unchecked."], "members": [{"member": "Si", "r²SCAN": 1.62, "HSE06": 1.71, "dielectric-dependent r²SCAN hybrid": 1.64}, {"member": "Ge", "note": "Its charge is −1 at the core and −1 in the perfect crystal. Its Fermi level is 48% of the way up the gap. In r²SCAN the clean cell would itself take up charge at that Fermi level, so the neutral line isn't the true reference there. Its record lists other doubts.", "r²SCAN": 1.39, "HSE06": 1.54, "dielectric-dependent r²SCAN hybrid": 1.45}], "agreement": {"margin": 0.03, "all methods": {"on_each_member's_sign": {"agree": 2, "disagree": 0}, "on_each_pair's_order": {"agree": 1, "disagree": 0}}, "HSE06 against r²SCAN": {"on_each_member's_sign": {"agree": 2, "disagree": 0}, "on_each_pair's_order": {"agree": 1, "disagree": 0}, "mean_difference": 0.12, "mean_absolute_difference_as_percent_of_the_mean_size": 8.0, "mean_absolute_difference_in_changes_between_members_as_percent_of_their_mean_size": 26.1}, "dielectric-dependent r²SCAN hybrid against r²SCAN": {"on_each_member's_sign": {"agree": 2, "disagree": 0}, "on_each_pair's_order": {"agree": 1, "disagree": 0}, "mean_difference": 0.04, "mean_absolute_difference_as_percent_of_the_mean_size": 2.7, "mean_absolute_difference_in_changes_between_members_as_percent_of_their_mean_size": 17.4}}}]}